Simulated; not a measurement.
{"formula": "Sr2PtBr8", "space_group": "C2/m", "property": "Bader charges", "method": {"name": "r²SCAN+rVV10, with Bader's analysis of the density", "program": "our DFT code", "known_error": "In our tests on over 100 crystals, our DFT code's and VASP's mean charges of an element differed by 0.01 e in the median, and by about 0.3 e at most, in perchlorates, where our DFT code's match a calculation with all the electrons."}, "notes": ["Sites are numbered by element in the order of the structure's list, and are given only where an element's atoms differ by 0.05 e or more.", "A Bader charge is not an oxidation state: in a salt it's usually smaller, and in an alloy it also counts how the atoms share the space.", "Our own script averages the atoms' charges, and gives any maximum of the density on a bond between two like atoms of a non-metal or metalloid to those atoms.", "The values leave out spin–orbit coupling.", "The remaining notes are on the crystal's structure and ground state.", "In our tests on compounds of Rh, Ir, Pd, Pt or Au with oxygen or a halogen, the gap in r²SCAN+rVV10 was typically 30 to 50% narrower than HSE06's, which may itself be too wide."], "structure": {"cell": {"a": 15.49, "b": 6.666, "c": 7.166, "beta": 92.35}, "sites": [["Sr", "4i", 0.1373, 0, 0.543], ["Pt", "2a", 0, 0, 0], ["Br", "4i", 0.1605, 0, 0.9757], ["Br", "4i", 0.3189, 0, 0.4405], ["Br", "8j", 0.0159, 0.2505, 0.2523]], "relaxed_in": "r²SCAN+rVV10", "starting_structure": "a calculated one from the Alexandria database"}, "values": {"mean_charges_e": {"Sr": 1.61, "Pt": 0.65, "Br": -0.48}, "charges_of_unlike_sites_e": {"Br1": -0.38, "Br2": -0.79, "Br3": -0.38}, "mean_basin_volumes_Å3": {"Sr": 20.1, "Pt": 16.0, "Br": 36.7}}, "ground_state": {"method": "r²SCAN+rVV10", "program": "our DFT code", "energy_above_hull_meV_per_atom": 71, "magnetic_order": "none"}, "notes_on_the_results": {"notes": ["The basins leave out 5% of the cell, where the density is under 0.001 electrons per bohr³."]}, "run_times": {"this_property": ["Our DFT code, r²SCAN+rVV10 single point with Bader charges (11 atoms, 120 k-points): 17 s on 16 vCPUs (Intel Xeon)."]}}